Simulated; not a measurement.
{"series": "Cl on As's site in GaAs, at each charge, as a scatterer of heat", "what_changes": "the charge", "about": "These values are gathered from the members' own records, and the series may have further members that aren't given here. A pair of members is compared in the methods that have both. The methods disagree on it if two put it in opposite orders, each by more than any stated margin, and it's otherwise too close to tell if one is within that margin. Signs are counted likewise. A percentage is null where the mean size is within the margin. Agreement between methods doesn't show that they're right.", "quantities": [{"quantity": "the thermal resistivity that 1e20 defects per cm³ add at 300 K, in m K/kW", "methods_and_checks": ["Each value is from VASP's force constants in that method, our T-matrix for one defect, and phono3py's Boltzmann equation, with our own sum over the three lowest branches. HSE06 and PBEsol take part of their force constants from r²SCAN, so the three aren't independent. Scattering by free carriers is left out, and for dopants that give them the measured added resistivity is typically four times r²SCAN's. For other impurities r²SCAN's is typically off by a factor of 1.6, either way. Both missed our pass mark of 1.5. Defects nearly always lower the conductivity, so the tally of signs says little here."], "members": [{"member": "a charge of +2", "note": "It's rough in r²SCAN and HSE06, for a reason that its own record gives.", "r²SCAN": 26.4, "HSE06": 27.6, "PBEsol": 25.0}, {"member": "a charge of 0", "note": "It's rough in every method, for a reason that its own record gives. In r²SCAN the guest has moved 1.0 Å off the site of the As that it replaces, so it isn't a plain substitution.", "r²SCAN": 48.4, "HSE06": 49.5, "PBEsol": 50.1}], "agreement": {"all methods": {"on_each_member's_sign": {"agree": 2, "disagree": 0}, "on_each_pair's_order": {"agree": 1, "disagree": 0}}, "HSE06 against r²SCAN": {"on_each_member's_sign": {"agree": 2, "disagree": 0}, "on_each_pair's_order": {"agree": 1, "disagree": 0}, "mean_difference": 1.15, "mean_absolute_difference_as_percent_of_the_mean_size": 3.1, "mean_absolute_difference_in_changes_between_members_as_percent_of_their_mean_size": 0.5}, "PBEsol against r²SCAN": {"on_each_member's_sign": {"agree": 2, "disagree": 0}, "on_each_pair's_order": {"agree": 1, "disagree": 0}, "mean_difference": 0.15, "mean_absolute_difference_as_percent_of_the_mean_size": 4.1, "mean_absolute_difference_in_changes_between_members_as_percent_of_their_mean_size": 14.1}}}, {"quantity": "the fall in the conductivity, as a mean over directions, at 300 K with 1e20 defects per cm³, in per cent", "methods_and_checks": ["Each value is from VASP's force constants in that method, our T-matrix for one defect, and phono3py's Boltzmann equation, with our own sum over the three lowest branches. HSE06 and PBEsol take part of their force constants from r²SCAN, so the three aren't independent. Scattering by free carriers is left out, and for dopants that give them the measured added resistivity is typically four times r²SCAN's. For other impurities r²SCAN's is typically off by a factor of 1.6, either way. Both missed our pass mark of 1.5. Defects nearly always lower the conductivity, so the tally of signs says little here."], "members": [{"member": "a charge of +2", "note": "It's rough in r²SCAN and HSE06, for a reason that its own record gives.", "r²SCAN": 53.3, "HSE06": 56.4, "PBEsol": 48.0}, {"member": "a charge of 0", "note": "It's rough in every method, for a reason that its own record gives. In r²SCAN the guest has moved 1.0 Å off the site of the As that it replaces, so it isn't a plain substitution.", "r²SCAN": 67.6, "HSE06": 69.9, "PBEsol": 64.9}], "agreement": {"margin": 1.0, "all methods": {"on_each_member's_sign": {"agree": 2, "disagree": 0}, "on_each_pair's_order": {"agree": 1, "disagree": 0}}, "HSE06 against r²SCAN": {"on_each_member's_sign": {"agree": 2, "disagree": 0}, "on_each_pair's_order": {"agree": 1, "disagree": 0}, "mean_difference": 2.7, "mean_absolute_difference_as_percent_of_the_mean_size": 4.5, "mean_absolute_difference_in_changes_between_members_as_percent_of_their_mean_size": 5.6}, "PBEsol against r²SCAN": {"on_each_member's_sign": {"agree": 2, "disagree": 0}, "on_each_pair's_order": {"agree": 1, "disagree": 0}, "mean_difference": -4.0, "mean_absolute_difference_as_percent_of_the_mean_size": 6.6, "mean_absolute_difference_in_changes_between_members_as_percent_of_their_mean_size": 18.2}}}, {"quantity": "the guest's mean stiffness against being moved alone, as a change in per cent from that of the atom that it replaces", "methods_and_checks": ["Each value is from VASP's force constants in that method, our T-matrix for one defect, and phono3py's Boltzmann equation, with our own sum over the three lowest branches. HSE06 and PBEsol take part of their force constants from r²SCAN, so the three aren't independent. Scattering by free carriers is left out, and for dopants that give them the measured added resistivity is typically four times r²SCAN's. For other impurities r²SCAN's is typically off by a factor of 1.6, either way. Both missed our pass mark of 1.5."], "members": [{"member": "a charge of +2", "note": "It's rough in r²SCAN and HSE06, for a reason that its own record gives.", "r²SCAN": -85.0, "HSE06": -86.0, "PBEsol": -85.0}, {"member": "a charge of 0", "note": "It's rough in every method, for a reason that its own record gives. In r²SCAN the guest has moved 1.0 Å off the site of the As that it replaces, so it isn't a plain substitution.", "r²SCAN": -68.0, "HSE06": -70.0, "PBEsol": -70.0}], "agreement": {"margin": 2.0, "all methods": {"on_each_member's_sign": {"agree": 2, "disagree": 0}, "on_each_pair's_order": {"agree": 1, "disagree": 0}}, "HSE06 against r²SCAN": {"on_each_member's_sign": {"agree": 2, "disagree": 0}, "on_each_pair's_order": {"agree": 1, "disagree": 0}, "mean_difference": -1.5, "mean_absolute_difference_as_percent_of_the_mean_size": 2.0, "mean_absolute_difference_in_changes_between_members_as_percent_of_their_mean_size": 5.9}, "PBEsol against r²SCAN": {"on_each_member's_sign": {"agree": 2, "disagree": 0}, "on_each_pair's_order": {"agree": 1, "disagree": 0}, "mean_difference": -1.0, "mean_absolute_difference_as_percent_of_the_mean_size": 1.3, "mean_absolute_difference_in_changes_between_members_as_percent_of_their_mean_size": 11.8}}}]}